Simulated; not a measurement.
{"formula": "Tl4AsI7", "space_group": "C2/m", "property": "electric field gradients and quadrupole couplings", "method": {"name": "r²SCAN+rVV10", "program": "dft", "known_error": "In our tests on 74 crystals, 83 quadrupole couplings of various elements lay typically 10% from the measured ones, and within 25% four times in five, though small ones can be far off."}, "notes": ["The gradients are for atoms at rest. Vzz is the tensor's principal value of largest size. A coupling is the size of eQVzz/h, for the isotope's tabulated quadrupole moment Q (Stone, IAEA, INDC(NDS)-0833, 2021). A site's number counts its element's sites in the structure's order.", "Spin–orbit coupling is left out, which can move the gradients at and beside Tl and I. In our tests it moved some heavy elements' by next to nothing, and Bi's in Bi₂Se₃ by over half.", "We haven't compared a gradient at Tl1 and Tl2 with measurement, so the known error doesn't cover it.", "The remaining notes are on the crystal's structure and ground state.", "The ground state's two gaps alone don't show whether spin–orbit coupling has inverted the bands."], "caution": "The crystal's structure or ground state is in some doubt; see the notes after the results.", "values": {"sites": {"Tl1": {"Vzz_1e21_V_per_m2": -3.54, "asymmetry": 0.63}, "Tl2": {"Vzz_1e21_V_per_m2": -8.67, "asymmetry": 0.51}, "As": {"Vzz_1e21_V_per_m2": 2.79, "asymmetry": 0.63, "isotope": "75As", "quadrupole_coupling_size_MHz": 21.0, "highest_NQR_line_MHz": 11.2}, "I1": {"Vzz_1e21_V_per_m2": 74.7, "asymmetry": 0.12, "Vzz_axis": "along b (towards a neighbouring As)", "isotope": "127I", "quadrupole_coupling_size_MHz": 1242, "highest_NQR_line_MHz": 372}, "I2": {"Vzz_1e21_V_per_m2": 36.1, "asymmetry": 0.34, "Vzz_axis": "towards a neighbouring As", "isotope": "127I", "quadrupole_coupling_size_MHz": 600, "highest_NQR_line_MHz": 176}, "I3": {"Vzz_1e21_V_per_m2": 46.4, "asymmetry": 0.09, "Vzz_axis": "towards a neighbouring As", "isotope": "127I", "quadrupole_coupling_size_MHz": 772, "highest_NQR_line_MHz": 231}, "I4": {"Vzz_1e21_V_per_m2": 8.88, "asymmetry": 0.66, "Vzz_axis": "towards a neighbouring Tl", "isotope": "127I", "quadrupole_coupling_size_MHz": 148, "highest_NQR_line_MHz": 41.4}}}, "structure": {"cell": {"a": 16.745, "b": 5.655, "c": 11.714, "beta": 118.77}, "sites": [["Tl", "4i", 0.2826, 0, 0.6897], ["Tl", "4i", 0.4268, 0, 0.239], ["As", "2a", 0, 0, 0], ["I", "2b", 0, 0.5, 0], ["I", "4i", 0.0625, 0, 0.2727], ["I", "4i", 0.1814, 0, 1.0409], ["I", "4i", 0.3533, 0, 0.459]], "relaxed_in": "r²SCAN+rVV10", "starting_structure": "a calculated one from the Alexandria database"}, "ground_state": {"method": "r²SCAN+rVV10", "program": "dft", "energy_above_hull_meV_per_atom": 72, "magnetic_order": "none"}, "notes_on_the_results": {"notes": ["By Löwdin's projections, I1's p orbital along the axis of Vzz holds 1.35 electrons, and the two across it 1.84 each on average; I2's p orbital along the axis of Vzz holds 1.55 electrons, and the two across it 1.80 each on average; I3's p orbital along the axis of Vzz holds 1.51 electrons, and the two across it 1.86 each on average. These counts move charge from anions to cations, so they compare only between sites with like neighbours, and to about 0.03 electron. In our tests such counts followed large changes of a gradient, but not always those of about 10%.", "The remaining notes are on the crystal's structure and ground state.", "The crystal's relaxation moved far from the starting structure.", "In r²SCAN+rVV10, a gap as narrow as this crystal's is often half the real one, or less."]}, "run_times": {"this_property": ["r²SCAN+rVV10 single point with electric field gradients (12 atoms, 108 k-points): 15 s on 16 vCPUs (Intel Xeon).", "r²SCAN+rVV10 single point (12 atoms, 108 k-points): 37 s on 16 vCPUs (Intel Xeon).", "Together these used 14 vCPU-minutes."]}}